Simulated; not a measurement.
{"formula": "BaSr3Te4", "space_group": "Pm-3m", "property": "spin–orbit splittings at the band edges", "method": {"name": "r²SCAN with spin–orbit coupling", "program": "dft", "known_error": "In our tests on 11 semiconductors with no atom heavier than tellurium, r²SCAN's split-off energies were typically 5% under the measured ones (in Carrier and Wei, arXiv:cond-mat/0403409), while its gaps are usually too narrow, and its spin splittings have had only one test against measurement (Sakano et al., arXiv:1205.3005)."}, "notes": ["The bands, and so the gap, were made self-consistent with spin–orbit coupling, with no atom moved.", "The crystal has an inversion, which with time reversal keeps every level twofold, so no band's spins are split.", "The remaining notes are on the crystal's structure and ground state.", "The gap in r²SCAN+rVV10 is typically 20 to 30% too narrow, by our tests.", "With spin–orbit coupling a gap in r²SCAN+rVV10 is usually too narrow, so it needn't be nearer the real one than the gap without."], "caution": "Some of these results are doubtful; see the notes after them.", "structure": {"cell": {"a": 6.766}, "sites": [["Ba", "1a", 0, 0, 0], ["Sr", "3c", 0, 0.5, 0.5], ["Te", "1b", 0.5, 0.5, 0.5], ["Te", "3d", 0.5, 0, 0]], "relaxed_in": "r²SCAN+rVV10", "starting_structure": "a calculated one from the Alexandria database"}, "values": {"r²SCAN_gap_without_the_coupling_eV": 2.07, "r²SCAN_gap_with_the_coupling_eV": 1.8, "valence_top_at": "Γ", "conduction_bottom_at": "Γ", "valence_spin_splitting_meV": 0, "valence_spin_splitting_coefficient_α_eV_Å": 0, "conduction_split_off_energy_eV": 0.009, "conduction_spin_splitting_meV": 0, "conduction_spin_splitting_coefficient_α_eV_Å": 0}, "ground_state": {"method": "r²SCAN+rVV10", "program": "dft", "energy_above_hull_meV_per_atom": 20, "magnetic_order": "none"}, "notes_on_the_results": {"notes": ["Without the coupling, the valence edge at Γ is a threefold level. With it, the second pair of levels there lies under 1 meV lower than the first, and the third 572 meV lower. The closest fit to one threefold level has a split-off energy of 572 meV. That doesn't count as a value, since without the coupling another level lies 505 meV lower, and the coupling here may be strong enough to mingle the two.", "Without the coupling, the conduction edge at Γ is a threefold level. With it, the edge there is fourfold, counting spins, and a twofold level lies 8.5 meV higher, which is the split-off energy."]}, "run_times": {"this_property": ["r²SCAN single point, 2 runs (8 atoms): 6 s (32 k-points) and 8 s (128 k-points) on 4 vCPUs (AMD EPYC).", "r²SCAN single point with band energies, 2 runs (8 atoms, 32 k-points): 6 s (bands at 2 k-points) and 9 s (bands at 19 k-points) on 4 vCPUs (AMD EPYC).", "r²SCAN+SOC single point with band energies (8 atoms, 32 k-points, with a search for the band edges over many further k-points): 12 s on 16 vCPUs (AMD EPYC).", "Together these used 5.1 vCPU-minutes."]}}